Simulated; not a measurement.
{"formula": "La2Rh4GaGe3", "space_group": "P-4m2", "property": "phonon-limited electrical resistivity", "method": {"name": "Harmonic phonons and their coupling to the electrons by linear response in r²SCAN, without spin–orbit coupling, and then the Boltzmann equation, whose result our own script scales to the converged plasma energy", "program": "dft", "known_error": "In our tests it gave 0.35 to 1.6 times the measured resistivities of 37 compounds, and typically 0.85 times."}, "notes": ["The mesh of phonons stands for a supercell 12 Å wide. The electrons' smearing of 0.4 eV, with which the phonons were calculated, can hide a weak charge-density wave. For the sums over the Fermi surface, the phonons and their coupling were interpolated onto a much denser mesh.", "The resistivity that is given without an axis is the inverse of the conductivity's mean over directions, the mean free path is a mean too, and the plasma energy a root mean square.", "In our tests on 20 superconductors, λ in r²SCAN was typically 1.5 times the value inferred from experiment."], "caution": "Some of these results are doubtful; see the notes after them.", "structure": {"cell": {"a": 4.276, "c": 10.172}, "sites": [["La", "2g", 0, 0.5, 0.2537], ["Rh", "1a", 0, 0, 0], ["Rh", "1b", 0.5, 0.5, 0], ["Rh", "2g", 0, 0.5, 0.6299], ["Ga", "1c", 0.5, 0.5, 0.5], ["Ge", "1d", 0, 0, 0.5], ["Ge", "2g", 0, 0.5, 0.8731]], "relaxed_in": "r²SCAN", "starting_structure": "a calculated one from the Alexandria database"}, "values": {"resistivity_300K_microohm_cm": 76, "resistivity_by_axis_300K_microohm_cm": {"a": 57, "c": 230}, "resistivity_rise_300K_percent_per_K": 0.35, "resistivity_77K_microohm_cm": 16, "resistivity_of_8nm_wire_along_best_of_three_axes_300K_microohm_cm": 67, "current_weighted_mean_free_path_300K_nm": 2.2, "drude_lifetime_300K_fs": 4.6, "electronic_thermal_conductivity_by_wiedemann_franz_300K_W_per_m_K": 9.6, "plasma_energy_eV": 3.7, "plasma_energy_by_axis_eV": {"a": 4.3, "c": 2.1}, "root_mean_square_fermi_speed_1e6_m_per_s": 0.4, "states_of_both_spins_at_fermi_level_per_eV_per_atom": 0.63, "electron_phonon_coupling_lambda": 0.85, "transport_electron_phonon_coupling": 0.9, "phonon_energy_below_which_half_of_the_transport_coupling_lies_meV": 8.7, "phonon_energy_below_which_half_of_the_resistivity_at_77K_lies_meV": 7.6}, "ground_state": {"method": "r²SCAN", "program": "dft", "energy_above_hull_meV_per_atom": 16, "magnetic_order": "none"}, "notes_on_the_results": {"notes": ["In μΩ cm, the resistivity is 1207 times the transport coupling, λ_tr, over the square of the plasma energy in eV, times 0.98 for how fully 300 K excites the phonons, and times 1.01 for the rest: the current favours the states that scatter least, and the bands change within kT of the Fermi level. The rise with temperature and the value at 77 K are by Ziman's formula, which at 77 K lay 10 to 80% above the full Boltzmann equation in our tests.", "The mean free path is so short that a real crystal's resistivity would begin to saturate, below the value given. The wire is a square one along a, the best of three directions at right angles, whose walls scatter every electron diffusely. Wires in other directions may differ: in our two tests on cubic metals, they gave up to 7% more in NiAl, and about twice as much in ReO₃.", "The mean free path isn't scaled to the converged plasma energy, and its convergence with the mesh for the Fermi surface wasn't checked. With an eighth of the points on the mesh for the Fermi surface, the resistivity comes out within 1%, and the wire's differs by 1%. The full mesh's density of states is within 3% of the converged one. The phonons' own mesh wasn't refined. At q = (0, 0, 0.5), q = (0.5, 0, 0.5) and q = (0.5, 0.5, 0.5) in the reciprocal axes of the cell that is given, where a distortion would double the primitive cell, the phonons are merely interpolated, so an instability there could be missed."]}, "run_times": {"this_property": ["r²SCAN single point, 2 runs (10 atoms): 16 s (64 k-points) and 33 s (486 k-points) on 4 vCPUs (Intel Xeon).", "r²SCAN relaxation (10 atoms, 196 k-points, 2 steps): 40 s on 4 vCPUs (Intel Xeon).", "r²SCAN DFPT electron–phonon coupling with its ground state, Boltzmann resistivity and Eliashberg equations (10 atoms, 216 k-points, 8-point q-mesh, 4,096-point fine k- and q-mesh): 36 min on 60 vCPUs (Intel Xeon).", "Together these used 36 vCPU-hours."]}}